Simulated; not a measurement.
{"formula": "CaAuGa", "space_group": "Pnma", "property": "pair of antisites", "of": {"defect": "Au and Ga on each other's sites", "charge": 0}, "method": {"name": "r²SCAN supercell, relaxed in a fixed cell", "program": "dft", "known_error": "It wasn't checked against measurement; in our tests larger cells changed it by up to 0.52 eV, and may change it by more where the two atoms aren't neighbours or leave their sites."}, "notes": ["Two nearby atoms of unlike elements, from among Au, Ca and Ga, were exchanged in a supercell of 48 atoms that repeats every 10.6 Å, and all atoms were relaxed in the fixed cell.", "The values leave out spin–orbit coupling.", "The remaining notes are on the crystal's structure and ground state.", "A real form can lie above another if it is made at high pressure or temperature. DFT can also misrank two forms, as r²SCAN puts rutile above anatase, and hcp Co above bcc."], "caution": "The crystal's structure or ground state is in some doubt; see the notes after the results.", "values": {"energy_to_exchange_two_nearby_atoms_eV": 0.26}, "structure": {"cell": {"a": 7.298, "b": 4.548, "c": 7.666}, "sites": [["Ca", "4c", 0.0062, 0.25, 0.1994], ["Au", "4c", 0.2956, 0.25, 0.907], ["Ga", "4c", 0.1802, 0.25, 0.5802]], "relaxed_in": "r²SCAN", "starting_structure": "a measured one from the Crystallography Open Database"}, "ground_state": {"method": "r²SCAN", "program": "dft", "energy_above_hull_meV_per_atom": 7, "magnetic_order": "none"}, "notes_on_the_results": {"notes": ["The cheapest pair that stays exchanged is Au–Ga (2.64 Å), whose exchange takes 0.26 eV.", "The mean distance to the atoms that were nearest to each site goes from 2.68 to 2.63 Å with Ga on Au's site (3 Ga and 1 Au, which end at 2.58 to 2.74 Å) and from 2.68 to 2.84 Å with Au on Ga's site (1 Ga and 3 Au, which end at 2.58 to 3.10 Å). Those atoms are each site's nearest before the swap, and needn't be so afterwards.", "A learned potential (PET-OMat) gave DFT its first guesses, and found no other low minimum by pushing the atoms around this pair, leaving aside any in which it goes back. Also relaxed: Au–Ga (2.81 Å), 0.27 eV higher. That comparison is only on the relaxation's coarser k-points. Au–Ca (3.13 Å) and Au–Ca (3.27 Å) don't count, since on relaxing one of the two atoms goes back to its own site. Further pairs were relaxed only with that potential, which puts Ca–Ga (3.14 Å), Ca–Ga (3.20 Å), Ca–Ga (3.18 Å) and 3 more higher, though it can misrank them.", "The remaining notes are on the crystal's structure and ground state.", "The crystal lies 7 meV per atom above another structure of this formula, one built by analogy with a form of AcAuGa, in space group Imm2."]}, "run_times": {"this_property": ["The learned potential PET-OMat, relaxations of a supercell with an antisite pair (48 atoms, 10 defect positions): 54 s on 16 vCPUs (AMD EPYC).", "r²SCAN relaxation in a fixed cell, 5 runs (48 atoms, 16 k-points): from 38 s (4 steps) to 3.0 min (16 steps) on 16 vCPUs (AMD EPYC), summing to 6.7 min.", "r²SCAN single point, 2 runs: 19 s (12 atoms, 576 k-points) and 3.8 min (48 atoms, 144 k-points) on 16 vCPUs (AMD EPYC).", "r²SCAN single point (12 atoms, 64 k-points): 16 s on 4 vCPUs (AMD EPYC).", "Together these used 3.1 vCPU-hours.", "Its runs, timed or not, include those on the perfect crystal."]}}